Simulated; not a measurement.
{"formula": "Eu2MgMoO6", "space_group": "C2/m", "property": "band gap", "method": {"name": "HSE06, without phonons or spin–orbit coupling", "program": "our DFT code", "known_error": "In our tests on three rock-salt chalcogenides of divalent europium, HSE06's gap was 1 to 1.5 eV narrower than the measured one, and we have no test on its other compounds."}, "notes": ["With divalent europium this gap depends on the code: VASP's is usually about 0.3 eV narrower than our DFT code's.", "HSE06 with spin–orbit coupling isn't set up here for magnets.", "The remaining notes are on the crystal's structure and ground state.", "r²SCAN can make the volume of a compound of divalent Eu 5% too small.", "r²SCAN can give a metal moments that are too large, or that the real one lacks, and can choose the wrong order."], "caution": "Some of these results are doubtful; see the notes after them.", "structure": {"cell": {"a": 9.621, "b": 5.539, "c": 5.591, "beta": 125.82}, "sites": [["Eu", "4i", 0.2499, 0, 0.7604], ["Mg", "2a", 0, 0, 0], ["Mo", "2d", 0, 0.5, 0.5], ["O", "4i", 0.2586, 0, 0.338], ["O", "8j", 0.0436, 0.2544, 0.7862]], "relaxed_in": "r²SCAN", "starting_structure": "a calculated one from the Alexandria database"}, "values": {"band_gap_eV": 0.1, "gap_type": "direct", "valence_top_at": "Γ", "conduction_bottom_at": "Γ", "least_direct_gap_eV": 0.1, "band_gap_with_spin_orbit_eV": null}, "ground_state": {"method": "r²SCAN", "program": "our DFT code", "energy_above_hull_meV_per_atom": 0, "band_gap_eV": 0.0, "magnetic_order": "ferromagnetic"}, "notes_on_the_results": {"notes": ["Both edges belong to the majority spin.", "HSE06 can hold up moments and open a false gap in a compound of a 4d or 5d metal that is really a metal, as many ruthenates and molybdates are.", "The remaining notes are on the crystal's structure and ground state.", "r²SCAN puts europium's filled 4f states too high, which often closes a gap, and then makes its magnetic order unreliable. In that functional the crystal's electrons nearly fill whole bands, so the real one may well be a semiconductor."]}, "run_times": {"this_property": ["Our DFT code, HSE06 single point with band energies, 3 runs (10 atoms, 5×5×5 k-mesh, spin-polarised): from 6.2 min to 8.0 min (both of those: bands at 8 k-points) on 16 vCPUs (Intel Xeon), summing to 21 min.", "Our DFT code, PBEsol+U single point (10 atoms, 3×3×3 k-mesh, spin-polarised): 5 s on 4 vCPUs (Intel Xeon).", "Our DFT code, PBEsol+U search for the lowest filling of the orbitals (10 atoms, 3×3×3 k-mesh, spin-polarised, light settings): 24 s on 4 vCPUs (Intel Xeon).", "Our DFT code, PBEsol+U single point (10 atoms, 3×3×3 k-mesh, spin-polarised): 5 s on 4 vCPUs (Intel Xeon).", "Together these used 5.7 vCPU-hours."]}}